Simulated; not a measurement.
{"material": "amorphous Hf₆₅Al₂₇Si₈ oxide", "nominal_atomic_percent": {"Al": 9.42, "Hf": 22.69, "O": 65.1, "Si": 2.79}, "how_its_cells_were_made": "The learned potential PET-MAD-S 1.6 cooled 6 melts of about 102 atoms (starting temperature 4200 to 4500 K) at 93 to 98 K/ps, with its pressure corrected to DFT's, to 45% of their starting temperature, and then to 300 K in a few ps. VASP, in r²SCAN+rVV10 without spin, then relaxed each glass's atoms and volume at 0 K. Springs kept the hot anions from pairing. So fast a quench leaves more disorder than a real glass has, and the composition may really crystallise or unmix.", "cell": "Number 5 of 6. One cell's values scatter about the glass's.", "atoms_in_the_cell": {"Al": 10, "Hf": 23, "O": 67, "Si": 3}, "structure": {"method": "A learned potential's quench, last relaxed in r²SCAN+rVV10 by our DFT code.", "cubic_cell_side_angstrom": 10.676, "positions_angstrom": {"Al": [[7.31, 0.31, 8.68], [0.86, 7.23, 5.99], [9.82, 9.64, 6.94], [9.42, 4.62, 5.22], [10.23, 6.82, 3.46], [4.37, 3.09, 5.62], [8.36, 6.57, 0.88], [7.69, 7.79, 8.65], [4.49, 0.79, 8.01], [8.68, 5.05, 7.85]], "Hf": [[10.48, 2.16, 4.46], [2.32, 2.89, 10.02], [2.17, 4.84, 4.26], [2.69, 8.67, 3.67], [10.2, 4.27, 1.81], [5.63, 8.25, 10.64], [8.4, 0.73, 1.59], [2.48, 5.88, 1.13], [3.49, 10.67, 0.44], [0.13, 6.1, 9.43], [7.49, 7.45, 5.73], [6.33, 9.17, 2.99], [0.82, 8.68, 0.94], [2.32, 8.54, 8.54], [7.79, 3.18, 10.61], [5.42, 6.05, 3.13], [10.41, 0.26, 9.58], [2.34, 1.43, 2.84], [6.91, 0.5, 5.53], [9.78, 9.77, 3.92], [5.56, 2.31, 2.96], [4.77, 6.02, 6.98], [0.75, 3.02, 7.34]], "O": [[6.24, 4.39, 0.24], [3.54, 5.38, 2.8], [7.62, 3.85, 8.56], [6.95, 9.34, 9.39], [3.53, 2.8, 3.95], [10.1, 10.3, 0.8], [8.3, 9.5, 2.44], [1.94, 1.61, 0.86], [9.08, 1.14, 3.4], [2.2, 7.03, 4.81], [10.0, 7.38, 0.32], [8.51, 8.45, 7.16], [6.62, 9.15, 5.0], [9.02, 0.08, 8.12], [0.97, 6.96, 7.72], [3.6, 4.22, 0.24], [5.93, 10.65, 7.27], [0.37, 8.38, 2.99], [10.3, 4.48, 8.24], [8.93, 4.9, 0.21], [9.42, 2.55, 1.11], [1.04, 3.05, 2.96], [6.88, 2.09, 1.39], [3.7, 4.8, 5.61], [0.41, 9.49, 8.26], [8.26, 1.12, 10.11], [6.07, 4.25, 3.08], [0.95, 5.69, 2.63], [0.27, 8.87, 5.67], [3.65, 1.73, 6.62], [4.19, 1.33, 1.88], [2.42, 10.09, 2.13], [0.01, 5.9, 5.03], [7.22, 7.06, 10.27], [9.43, 3.81, 3.7], [7.56, 1.92, 6.81], [4.78, 5.4, 8.87], [5.85, 6.39, 5.05], [6.72, 7.29, 2.04], [4.02, 9.06, 9.77], [5.37, 9.74, 1.22], [6.03, 1.84, 8.82], [6.47, 7.04, 7.54], [0.64, 1.94, 9.12], [9.11, 5.99, 2.39], [1.01, 4.63, 0.19], [6.52, 0.47, 3.35], [1.77, 7.19, 10.17], [4.57, 6.47, 0.57], [8.97, 10.59, 5.57], [8.94, 7.76, 4.36], [2.3, 3.79, 8.26], [3.04, 10.26, 7.5], [4.55, 8.16, 3.42], [2.99, 10.47, 4.8], [0.72, 0.46, 3.76], [8.27, 5.46, 6.19], [1.69, 9.91, 10.25], [2.46, 7.73, 1.81], [5.72, 2.07, 4.97], [9.7, 3.13, 6.13], [3.53, 7.47, 7.36], [1.06, 1.1, 6.34], [3.63, 1.32, 9.53], [1.35, 3.51, 5.46], [8.99, 6.54, 8.67], [5.53, 3.77, 6.91]], "Si": [[6.63, 2.88, 7.68], [4.92, 5.08, 10.4], [2.57, 0.49, 6.21]]}}, "density": {"method": "The volume that VASP's r²SCAN+rVV10 gave after the learned potential's quench.", "known_error": "It was 4% from the measured density (root mean square) in 45 oxide glasses and dense films.", "g_per_cm3": 7.55}, "thermal_conductivity": {"method": "Calculated by the harmonic theory of Allen and Feldman, in r²SCAN+rVV10 without spin, by our plane-wave PAW DFT code. That relaxed the cell's atoms again at its volume, to 0.003 eV/Å, and found its force constants by perturbation theory, at 500 eV and Γ. They were interpolated to 4×4×4 wavevectors, with the long-ranged forces of the Born charges. A mode's diffusivity sums its couplings to the others by the heat flux, and we gave that sum's delta function a Gaussian's standard deviation of 1.2 meV, which is four spacings of the lower half of the modes. The modes have Bose–Einstein statistics, and the structure is frozen at every temperature. Anharmonicity, the long free paths of sound waves, any electrons' heat and a film's interfaces are left out.", "known_error": "It usually reads low, and it failed its check on films. For about 55 bulk oxide glasses at room temperature, it gave a median 0.8 of the measured value, and 0.65 to 1.1 for eight in ten. About a quarter of those were measured as diffusivities, which we multiplied by our own heat capacities. For 19 oxide and nitride films the median was 0.8 too, but that range was 0.5 to 1.6, and it predicted the changes between one laboratory's films no better than assuming none. In–Zn and In–Ga–Zn oxides read 0.45 to 0.75, and no oxide of Hf or Zr could be checked. Other temperatures are nearly unchecked, and the cold values can be much lower still, as Si₃N₄'s was at 100 K.", "at_300_k_w_per_m_k": 0.88, "along_x_y_and_z_at_300_k_w_per_m_k": [0.808, 0.874, 0.959], "by_temperature_w_per_m_k": {"100 K": 0.401, "150 K": 0.571, "200 K": 0.706, "250 K": 0.807, "300 K": 0.88, "400 K": 0.975, "500 K": 1.03, "600 K": 1.06}}, "dielectric_response": {"method": "Perturbation theory in r²SCAN+rVV10 by our DFT code, on a shifted 2×2×2 mesh, with the ions' part from the harmonic modes at Γ. One soft mode can dominate that part in a cell.", "known_error": "These weren't themselves checked against measurements. In 356 oxide cells both constants were a median 2% above those of a method in VASP, whose static constant erred by about 25% against measured oxides. That one was 1.6 to 1.8 times too high for five of nine films with much La or Zr, and only 0.4 to 0.6 of the four highest measured constants, those of Nb₂O₅, SrTa₂O₆, LaLuO₃ and a bismuth borate.", "electronic_dielectric_constant": 3.85, "static_dielectric_constant": 14.8, "mean_born_charges_e": {"Al": 3.03, "Hf": 4.84, "O": -2.27, "Si": 3.47}}, "run_times": ["r²SCAN+rVV10 relaxation, perturbation theory with a field and Allen–Feldman sums in our DFT code (103 atoms): 799 s on 16 vCPUs (AMD EPYC)."]}